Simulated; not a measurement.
{"formula": "Li3MnSiO4(CO3)", "space_group": "P2_1/m", "property": "electric field gradients and quadrupole couplings", "method": {"name": "r²SCAN+U (U = 1.7 eV on Mn)", "program": "dft", "known_error": "In our tests on 74 crystals, none a known magnet or with a U, 83 quadrupole couplings lay typically 10% from the measured ones, but small ones can be far off, and in four salts with nearly degenerate d orbitals Fe's Mössbauer splittings were mostly 1.6 to 3 times too large."}, "notes": ["The gradients are for atoms at rest. Vzz is the tensor's principal value of largest size. A coupling is the size of eQVzz/h, for the isotope's tabulated quadrupole moment Q (Stone, IAEA, INDC(NDS)-0833, 2021). A site's number counts its element's sites in the structure's order.", "The gradients are those of the magnetic state, whose order, uneven filling of the orbitals or slight distortion can give a site a gradient or an asymmetry that the structure's symmetry forbids. Where it makes a site's atoms differ, the largest is given. An NQR line leaves out the hyperfine field of that order, which would split it.", "The remaining notes are on the crystal's structure and ground state.", "In our tests on oxides, the gap in r²SCAN with a U missed measured ones by 0.5 eV on average, and was about as often too wide as too narrow.", "r²SCAN+U can choose the wrong magnetic order, or give one to a crystal that really has none."], "caution": "Some of these results are doubtful; see the notes after them.", "values": {"sites": {"Li1": {"Vzz_1e21_V_per_m2": -0.177, "asymmetry": 0.6, "isotope": "7Li", "quadrupole_coupling_size_MHz": 0.171, "highest_NQR_line_MHz": 0.091}, "Li2": {"Vzz_1e21_V_per_m2": -0.121, "asymmetry": 0.47, "isotope": "7Li", "quadrupole_coupling_size_MHz": 0.117, "highest_NQR_line_MHz": 0.06}, "Mn": {"Vzz_1e21_V_per_m2": -2.45, "asymmetry": 0.3, "Vzz_axis": "at 83° to its shortest bond (to O)", "isotope": "55Mn", "quadrupole_coupling_size_MHz": 19.6, "highest_NQR_line_MHz": 5.77}, "Si": {"Vzz_1e21_V_per_m2": 1.83, "asymmetry": 0.17}, "C": {"Vzz_1e21_V_per_m2": 2.94, "asymmetry": 0.21}, "O1": {"Vzz_1e21_V_per_m2": 6.16, "asymmetry": 0.38, "isotope": "17O", "quadrupole_coupling_size_MHz": 3.81, "highest_NQR_line_MHz": 1.11}, "O2": {"Vzz_1e21_V_per_m2": 11.3, "asymmetry": 0.2, "isotope": "17O", "quadrupole_coupling_size_MHz": 7.01, "highest_NQR_line_MHz": 2.09}, "O3": {"Vzz_1e21_V_per_m2": 4.07, "asymmetry": 0.51, "isotope": "17O", "quadrupole_coupling_size_MHz": 2.52, "highest_NQR_line_MHz": 0.721}, "O4": {"Vzz_1e21_V_per_m2": 12.2, "asymmetry": 0.84, "isotope": "17O", "quadrupole_coupling_size_MHz": 7.57, "highest_NQR_line_MHz": 2.06}, "O5": {"Vzz_1e21_V_per_m2": 11.3, "asymmetry": 0.92, "isotope": "17O", "quadrupole_coupling_size_MHz": 6.98, "highest_NQR_line_MHz": 1.87}, "O6": {"Vzz_1e21_V_per_m2": 6.07, "asymmetry": 0.67, "isotope": "17O", "quadrupole_coupling_size_MHz": 3.76, "highest_NQR_line_MHz": 1.05}}}, "structure": {"cell": {"a": 4.966, "b": 6.214, "c": 8.452, "beta": 93.94}, "sites": [["Li", "2e", 0.2257, 0.25, 0.1169], ["Li", "4f", 0.2565, 0.5287, 0.7216], ["Mn", "2e", 0.8085, 0.25, 0.6691], ["Si", "2e", 0.2827, 0.25, 0.4228], ["C", "2e", 0.7139, 0.25, 0.9676], ["O", "2e", 0.1735, 0.25, 0.5986], ["O", "2e", 0.5465, 0.25, 0.8413], ["O", "2e", 0.6102, 0.25, 0.439], ["O", "2e", 0.6195, 0.25, 0.1052], ["O", "2e", 0.9649, 0.25, 0.9474], ["O", "4f", 0.166, 0.0522, 0.3094]], "relaxed_in": "r²SCAN+U (U = 1.7 eV on Mn)", "starting_structure": "a calculated one from the Materials Project"}, "ground_state": {"method": "r²SCAN+U", "program": "dft", "energy_above_hull_meV_per_atom": 42, "magnetic_order": "antiferromagnetic"}, "notes_on_the_results": {"notes": ["By Löwdin's projections, Mn's d orbitals hold 4.99 electrons, and dxy + dx²−y² − (dxz + dyz)/2 − dz² is −0.38, with z along the axis of Vzz. These counts move charge from anions to cations, so they compare only between sites with like neighbours, and to about 0.03 electron. A positive imbalance makes Vzz more positive, but uneven p orbitals, which aren't counted, often outweigh it.", "Where the asymmetry is near 1, Vzz's sign and axis say little.", "The remaining notes are on the crystal's structure and ground state.", "The electrons with a U may settle in several states, and this is the lowest that a search found in this cell."]}, "run_times": {"this_property": ["r²SCAN+U single point with electric field gradients (52 atoms, 80 k-points, spin-polarised): 1.7 min on 16 vCPUs (Intel Xeon).", "r²SCAN+U single point (52 atoms, 80 k-points, spin-polarised): 86 s on 16 vCPUs (Intel Xeon).", "Together these used 51 vCPU-minutes."]}}